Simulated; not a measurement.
{"formula": "Mg3TaIr4", "space_group": "P4/mmm", "property": "optical response and colour of a metal", "method": {"name": "r²SCAN", "program": "dft", "known_error": "In our tests on 21 metals, its reflectance near 633 nm missed the measured one by 4 percentage points in the median, but by 19 to 28 in copper, TiN and AuAl₂, and in an earlier test by 38 in VN."}, "notes": ["The spectrum is that of independent particles, without local fields or spin–orbit coupling. The free electrons' damping isn't calculated, but taken as 0.1 eV. The transitions between bands are smeared by 0.1 eV, and their lifetimes, which would smooth peaks and dips, are left out.", "A reflectance is a flat surface's at normal incidence, and the colour is that of its mirror reflection in daylight. They and ε are means over polarisations. The film is free-standing and has that mean ε, and the sunlight is AM1.5G. The sphere is far smaller than the wavelength, and a value for a range is a mean over photon energy. The dip is the lowest clear local minimum from 390 to 750 nm, and its place is only rough.", "The lowest plasmon is taken as the first energy at which ε₁ rises through zero with an ε₂ under 2, or under 5 if that zero is sharp. The strongest peak of energy loss can lie far higher. Over 8 eV ε₁ often grazes zero, so the plasmon can be many eV wide, and another zero could have counted. Its energy hasn't been tested against measurement."], "values": {"unscreened_plasma_energy_of_free_electrons_eV": 5.25, "least_unscreened_plasma_energy_over_polarisations_eV": 4.88, "polarisation_of_plasmon_and_onset": "along c", "lowest_plasmon_eV": 17.24, "interband_onset_eV": null, "reflectance_percent": {"450 nm": 51, "550 nm": 56, "633 nm": 50, "650 nm": 50}, "permittivity_at_633_nm": {"ε1": 6.9, "ε2": 21}, "dip_in_reflectance": {"wavelength_nm": 650, "reflectance_percent": 50}, "interband_ε2": {"0.5 eV": 21, "0.75 eV": 14, "1 eV": 19, "1.25 eV": 22, "1.5 eV": 22, "2 eV": 21, "3 eV": 15, "5 eV": 9.6}, "colour_CIELAB": {"L*": 79, "a*": -5, "b*": 3, "C*": 6}, "sunlight_absorbed_by_an_opaque_piece_percent": 44, "daylight_through_a_10_nm_film_percent": 19, "width_of_hyperbolic_range_eV": 0.0, "absorption_of_a_small_sphere_in_water_um2_per_um3": {"400 to 700 nm": 13, "700 to 1350 nm": 5.9}, "mean_interband_ε2_from_800_to_2500_nm": 19}, "structure": {"cell": {"a": 4.393, "c": 6.215}, "sites": [["Mg", "1a", 0, 0, 0], ["Mg", "1b", 0, 0, 0.5], ["Mg", "1c", 0.5, 0.5, 0], ["Ta", "1d", 0.5, 0.5, 0.5], ["Ir", "4i", 0, 0.5, 0.2532]], "relaxed_in": "r²SCAN", "starting_structure": "a calculated one from the Alexandria database"}, "ground_state": {"method": "r²SCAN", "program": "dft", "energy_above_hull_meV_per_atom": 0, "magnetic_order": "none"}, "notes_on_the_results": {"notes": ["The free electrons' plasma energy is 5.25 eV (4.9 across c and 5.9 along c). The plasmon is given for light polarised along c, where the crystal conducts best. That polarisation's ε₁ first rises through zero at 1.48 eV, but with an ε₂ of 14 that is too damped to count as a plasmon. The lowest zero that is sharp, or has little loss, is the plasmon at 17.24 eV.", "Up to 8 eV, the mean ε₂ of the transitions between bands has a local peak of 26 at 2.2 eV. For light polarised along c, the ε₂ of the transitions between bands is already over 1 at 0.3 eV, the lowest energy that is looked at, so no onset is given. A clear window, in which it stays under 1 just above the plasmon, is looked for only where the plasmon lies under 5 eV.", "At 633 nm, depending on the polarisation, it reflects 52% across c and 45% along c, a contrast of 8 points by the unrounded values.", "The absorption of a small sphere of it in water has no strong, clear peak between 0.5 and 5 eV, but rises to 51 μm² per μm³ by 5 eV. The sphere's plasmon needs ε₁ near −3.5 and a small ε₂.", "From 0.91 eV to 1.47 eV, ε₁ is negative for one polarisation and positive for another, and that is the widest of several such stretches. But to count as hyperbolic it has to be larger in size than ε₂ in both, and no such range is 0.05 eV wide. Within that stretch it comes nearest at 1.12 eV, where ε is 9.8 + 25i across c and −14 + 20i along c."]}, "run_times": {"this_property": ["r²SCAN single point with independent-particle optics (8 atoms, 490 k-points, 245-point k-mesh for the optics, 118 bands, k·p interpolation between the k-points): 59 s on 4 vCPUs (AMD EPYC)."]}}